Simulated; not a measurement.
{"formula": "Mn6SiB2", "space_group": "Immm", "property": "magnetic moments under pressure", "method": {"name": "r²SCAN, from cells of slightly less and more volume with the shape and atoms relaxed, at 0 K", "program": "dft", "known_error": "In our tests of r²SCAN on three strongly magnetic metals, the net moment's fall with pressure was within 12% of the measured one in two of them, but three times too small in YFe₂, and in 29 crystals whose d ln m/d ln V was 1 or more, another meta-GGA found no magnetic order in half, and typically differed by a factor of two in the rest."}, "notes": ["r²SCAN can give V, Cr or Mn moments that are too large, or that the real metal lacks, and may then make it far too soft. In one test, on ten metals in which a third or more of the atoms were of those elements and had at least 1 μB, three bulk moduli were 24 to 43% below the measured ones, and the rest within 18%.", "The remaining notes are on the crystal's structure and ground state.", "r²SCAN can give a metal moments that are too large, or that the real one lacks, and can choose the wrong order."], "structure": {"cell": {"a": 6.868, "b": 7.134, "c": 7.691}, "sites": [["Mn", "8l", 0, 0.2061, 0.2436], ["Mn", "8m", 0.3035, 0, 0.3215], ["Mn", "8n", 0.2866, 0.1946, 0], ["Si", "2a", 0, 0, 0], ["Si", "2c", 0.5, 0.5, 0], ["B", "4g", 0, 0.3728, 0], ["B", "4j", 0.5, 0, 0.1172]], "relaxed_in": "r²SCAN", "starting_structure": "a calculated one from the Alexandria database"}, "values": {"log_moment_slope_with_log_volume": 1.5, "hydrostatic_bulk_modulus_GPa": 147}, "ground_state": {"method": "r²SCAN", "program": "dft", "energy_above_hull_meV_per_atom": 85, "magnetic_order": "antiferromagnetic"}, "notes_on_the_results": {"notes": ["With 2% less and more volume (steps of 0.02 in ln V), and the shape and atoms relaxed, in the same magnetic order, the pressure changes by +3.02 and −2.87 GPa, which is a bulk modulus of 147 GPa. Each 1% of volume changes a by 0.42%, b by 0.34% and c by 0.24%.", "The integral of the spin density's size, which is 1.62 μB per atom, changes by −3.15% when squeezed and by +2.84% when stretched, so d ln m/d ln V is 1.50."]}, "run_times": {"this_property": ["r²SCAN relaxation in a fixed cell, 8 runs (36 atoms, 250 k-points, spin-polarised): from 83 s (3 steps) to 2.8 min (5 steps) on 16 vCPUs (AMD EPYC), summing to 16 min."]}}